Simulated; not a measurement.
{"formula": "Fe3Ni6Ge", "space_group": "P2_1/m", "property": "Bader charges", "method": {"name": "r²SCAN, with Bader's analysis of the density", "program": "our DFT code", "known_error": "In our tests on over 100 crystals, our DFT code's and VASP's mean charges of an element differed by 0.01 e in the median, and by about 0.3 e at most, in perchlorates, where our DFT code's match a calculation with all the electrons."}, "notes": ["Sites are numbered by element in the order of the structure's list, and are given only where an element's atoms differ by 0.05 e or more.", "A Bader charge is not an oxidation state: in a salt it's usually smaller, and in an alloy it also counts how the atoms share the space.", "Our own script averages the atoms' charges, and gives any maximum of the density on a bond between two like atoms of a non-metal or metalloid to those atoms.", "Electrons between the atoms, as in an electride, count as an atom's unless the density has a maximum there.", "The remaining notes are on the crystal's structure and ground state.", "r²SCAN puts the magnetic metals Cr, Fe and Co too low in energy beside many of their compounds, so one that has been made can seem unstable, most of all where that element is among its competing phases.", "r²SCAN can give a metal moments that are too large, or that the real one lacks, and can choose the wrong order."], "values": {"mean_charges_e": {"Fe": 0.38, "Ni": -0.21, "Ge": 0.11}, "charges_of_unlike_sites_e": {"Fe1": 0.36, "Fe2": 0.43, "Fe3": 0.34, "Ni1": -0.25, "Ni2": -0.2, "Ni3": -0.2, "Ni4": -0.13, "Ni5": -0.2, "Ni6": -0.27}, "mean_basin_volumes_Å3": {"Fe": 10.7, "Ni": 11.3, "Ge": 12.7}}, "structure": {"cell": {"a": 7.886, "b": 3.564, "c": 8.005, "beta": 91.27}, "sites": [["Fe", "2e", 0.0543, 0.25, 0.4005], ["Fe", "2e", 0.2485, 0.25, 0.0026], ["Fe", "2e", 0.8473, 0.25, 0.7941], ["Ni", "2e", 0.1418, 0.25, 0.7031], ["Ni", "2e", 0.3621, 0.25, 0.3069], ["Ni", "2e", 0.5516, 0.25, 0.9024], ["Ni", "2e", 0.6591, 0.25, 0.1868], ["Ni", "2e", 0.7424, 0.25, 0.4938], ["Ni", "2e", 0.9522, 0.25, 0.0996], ["Ge", "2e", 0.4354, 0.25, 0.6246]], "relaxed_in": "r²SCAN", "starting_structure": "a calculated one from the Alexandria database"}, "ground_state": {"method": "r²SCAN", "program": "our DFT code", "energy_above_hull_meV_per_atom": 44, "magnetic_order": "ferromagnetic"}, "run_times": {"this_property": ["Our DFT code, r²SCAN single point with Bader charges (20 atoms, 384 k-points, spin-polarised): 3.7 min on 16 vCPUs (Intel Xeon)."]}}